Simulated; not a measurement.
{"series": "Cu in the voids of amorphous compounds that are half Ta", "what_changes": "the other half", "about": "These values are gathered from the members' own records, and the series may have further members that aren't given here. A pair of members is compared in the methods that have both. The methods disagree on it if two put it in opposite orders, each by more than any stated margin, and it's otherwise too close to tell if one is within that margin. Signs are counted likewise. A percentage is null where the mean size is within the margin. Agreement between methods doesn't show that they're right.", "quantities": [{"quantity": "the mean solution energy of an extra atom that was put into a void, against its element, in eV", "methods_and_checks": ["Plane-wave PAW DFT, on paths that a learned potential proposed, in cells of 100 to 120 atoms that learned potentials quenched. The other methods are single points on them, and PBEsol's and RPBE's are scaled to their own volumes. This missed its check. It rests on three loose measurements of Cu's activation energy, with a mark of 25% on average. The last probably includes the energy of solution, and our mean top over the element is 58% under it. We found no value that we could use for amorphous Ta–N, Ta–Si–N, Ti–Si–N, W–N or a carbide. In 32 scored cases in metallic glasses the same barrier was on average 53% off, and too low in all. So these single hops' barriers and rates shouldn't be taken for those of long-range diffusion. No solution energy was checked. Sites differ, so in nitrides and carbides a case's mean solution energy has a standard error of about 0.24 eV (34% of its typical size), and its mean barrier one of 0.23 eV (18%). In other hosts those are 0.16 eV (26%) and 0.18 eV (16%)."], "members": [{"member": "amorphous TaC", "note": "Its record has doubts on 3 of 6 places.", "r²SCAN": 0.0, "PBEsol": -0.31, "RPBE": 0.05}, {"member": "amorphous Ta₅₀C₂₅N₂₅", "PBEsol": 0.44, "RPBE": 0.75}, {"member": "amorphous TaN", "PBEsol": 0.78, "RPBE": 1.17}, {"member": "amorphous Ta₅₀N₃₂O₁₈", "note": "Its record has doubts on 1 of 6 places.", "PBEsol": 0.86, "RPBE": 1.12}]}, {"quantity": "the mean barrier of the lowest single hop that was found from where it came to rest, in eV", "methods_and_checks": ["Plane-wave PAW DFT, on paths that a learned potential proposed, in cells of 100 to 120 atoms that learned potentials quenched. The other methods are single points on them, and PBEsol's and RPBE's are scaled to their own volumes. This missed its check. It rests on three loose measurements of Cu's activation energy, with a mark of 25% on average. The last probably includes the energy of solution, and our mean top over the element is 58% under it. We found no value that we could use for amorphous Ta–N, Ta–Si–N, Ti–Si–N, W–N or a carbide. In 32 scored cases in metallic glasses the same barrier was on average 53% off, and too low in all. So these single hops' barriers and rates shouldn't be taken for those of long-range diffusion. No solution energy was checked. Sites differ, so in nitrides and carbides a case's mean solution energy has a standard error of about 0.24 eV (34% of its typical size), and its mean barrier one of 0.23 eV (18%). In other hosts those are 0.16 eV (26%) and 0.18 eV (16%)."], "members": [{"member": "amorphous TaC", "note": "Its record has doubts on 3 of 6 places.", "r²SCAN": 1.22, "PBEsol": 1.21, "RPBE": 1.16}, {"member": "amorphous Ta₅₀C₂₅N₂₅", "r²SCAN": 1.47, "PBEsol": 1.49, "RPBE": 1.38}, {"member": "amorphous TaN", "r²SCAN": 1.7, "PBEsol": 1.71, "RPBE": 1.5}, {"member": "amorphous Ta₅₀N₃₂O₁₈", "note": "Its record has doubts on 1 of 6 places.", "r²SCAN": 0.97, "PBEsol": 0.89, "RPBE": 0.94}], "agreement": {"margin": 0.05, "all methods": {"on_each_member's_sign": {"agree": 4, "disagree": 0}, "on_each_pair's_order": {"agree": 6, "disagree": 0}}, "PBEsol against r²SCAN": {"on_each_member's_sign": {"agree": 4, "disagree": 0}, "on_each_pair's_order": {"agree": 6, "disagree": 0}, "mean_difference": -0.015, "mean_absolute_difference_as_percent_of_the_mean_size": 2.2, "mean_absolute_difference_in_changes_between_members_as_percent_of_their_mean_size": 13.1}, "RPBE against r²SCAN": {"on_each_member's_sign": {"agree": 4, "disagree": 0}, "on_each_pair's_order": {"agree": 6, "disagree": 0}, "mean_difference": -0.095, "mean_absolute_difference_as_percent_of_the_mean_size": 7.1, "mean_absolute_difference_in_changes_between_members_as_percent_of_their_mean_size": 22.1}}}, {"quantity": "the mean energy at that hop's top, against the guest's element, in eV", "methods_and_checks": ["Plane-wave PAW DFT, on paths that a learned potential proposed, in cells of 100 to 120 atoms that learned potentials quenched. The other methods are single points on them, and PBEsol's and RPBE's are scaled to their own volumes. This missed its check. It rests on three loose measurements of Cu's activation energy, with a mark of 25% on average. The last probably includes the energy of solution, and our mean top over the element is 58% under it. We found no value that we could use for amorphous Ta–N, Ta–Si–N, Ti–Si–N, W–N or a carbide. In 32 scored cases in metallic glasses the same barrier was on average 53% off, and too low in all. So these single hops' barriers and rates shouldn't be taken for those of long-range diffusion. No solution energy was checked. Sites differ, so in nitrides and carbides a case's mean solution energy has a standard error of about 0.24 eV (34% of its typical size), and its mean barrier one of 0.23 eV (18%). In other hosts those are 0.16 eV (26%) and 0.18 eV (16%)."], "members": [{"member": "amorphous TaC", "note": "Its record has doubts on 3 of 6 places.", "r²SCAN": 1.22, "PBEsol": 0.9, "RPBE": 1.21}, {"member": "amorphous Ta₅₀C₂₅N₂₅", "r²SCAN": 2.17, "PBEsol": 1.93, "RPBE": 2.13}, {"member": "amorphous TaN", "r²SCAN": 2.78, "PBEsol": 2.49, "RPBE": 2.66}, {"member": "amorphous Ta₅₀N₃₂O₁₈", "note": "Its record has doubts on 1 of 6 places.", "r²SCAN": 1.85, "PBEsol": 1.75, "RPBE": 2.06}], "agreement": {"margin": 0.05, "all methods": {"on_each_member's_sign": {"agree": 4, "disagree": 0}, "on_each_pair's_order": {"agree": 6, "disagree": 0}}, "PBEsol against r²SCAN": {"on_each_member's_sign": {"agree": 4, "disagree": 0}, "on_each_pair's_order": {"agree": 6, "disagree": 0}, "mean_difference": -0.237, "mean_absolute_difference_as_percent_of_the_mean_size": 11.8, "mean_absolute_difference_in_changes_between_members_as_percent_of_their_mean_size": 14.2}, "RPBE against r²SCAN": {"on_each_member's_sign": {"agree": 4, "disagree": 0}, "on_each_pair's_order": {"agree": 6, "disagree": 0}, "mean_difference": 0.01, "mean_absolute_difference_as_percent_of_the_mean_size": 4.7, "mean_absolute_difference_in_changes_between_members_as_percent_of_their_mean_size": 20.4}}}]}